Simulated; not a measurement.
{"material": "amorphous Sb₅₂Te₄₈", "family": "infrared chalcogenide glasses", "design": {"base": "Sb", "second": "Te", "second_percent": 48, "third": null, "third_percent": 0, "fourth": null, "fourth_percent": 0}, "nominal_atomic_percent": {"Sb": 52.0, "Te": 48.0}, "method": "One cell of this glass, which learned potentials quenched from the melt and DFT then relaxed. One cell's values scatter about the glass's. The melts were cooled under a load, which was chosen to bring six trial glasses near their measured densities. So fast a quench leaves more disorder than a real glass has, and the composition may really crystallise or unmix. The cells were relaxed in r²SCAN+rVV10 at one k-point, without spin, first by VASP and then more tightly by our DFT code, which moved this cell's atoms by up to 0.04 Å. The density, the neighbours, the spectrum and HSE06's levels are our DFT code's, of the cells as it left them. The moduli, the formation energy and any dielectric constant are VASP's, of the cells as VASP had left them. A cell counts as relaxed if no force is over 0.15 eV/Å. A learned potential proposes how the ions follow a strain or a field, and directions in which it slides are pinned. That can leave one cell's modulus a fifth too high. The moduli are Voigt's averages, an upper bound. Neighbours are counted within 0.4 Å of the sum of their covalent radii but not across four-membered rings, and their means are over the atoms. The mean bond length averages each kind of bond's median. The formation energy is from the elements' crystals and molecules, whose runs had their own cutoff and k-meshes, with no correction. The electrons' responses are plain r²SCAN's. The spectrum is our DFT code's, of independent electrons on a 2×2×2 mesh, with the empty bands raised by HSE06's shift. Tauc's line is fitted where α is 100,000 to 400,000 per cm. The index is at 1550 nm, from that spectrum alone. The index leaves out the defects' absorption, below the Tauc gap or under 0.25 eV in r²SCAN. A nearly gapless cell's index can be a fifth from the others'. In plain r²SCAN this cell's gap is 0.32 eV at Γ, but 0.11 eV on the spectrum's mesh, so a gap at Γ overstates its band gap.", "check_against_measurements": {"summary": "Against measurements on chalcogenide films and glasses, this method's mean error, and its root-mean-square error in a change, were: density 3% low and 4% (32 cases, and 1 with no value); Young's modulus 14% low and 20% (32 cases); index 7% high and 11% (18 cases); dielectric constant κ 4% high and 24% (8 cases, and 2 with no value); Tauc gap 22% low and 29% (27 cases). Over amorphous materials of all sorts, they were 1% high and 2% for 50 bond lengths, and 1% high and 13% for 53 coordination numbers. Between like materials the Tauc gap did no better than predicting no change. There were too few cases to judge dielectric constant κ. No formation energy or thermal conductivity was compared. The check didn't have our DFT code's relaxation, spectra and levels, so the errors with those are untested.", "properties": {"density": {"bar": "met", "least_change_taken_as_resolved": "10%"}, "Young's modulus": {"bar": "missed, with an error in a change of 20%, against a bar of 13% and 44% for predicting no change", "least_change_taken_as_resolved": "22%"}, "refractive index": {"bar": "missed, with an error in a change of 11%, against a bar of 3.5% and 22% for predicting no change", "least_change_taken_as_resolved": "13%"}, "mean bond length": {"bar": "missed, with an error in a change of 2.7% among films, against a bar of 2% and 22% for predicting no change", "least_change_taken_as_resolved": "4%"}, "mean coordination number": {"bar": "missed, with an error in a change of 13% (15% among films), against a bar of 10% and 69% for predicting no change", "least_change_taken_as_resolved": "17%"}}, "failed": {"Tauc gap, between like materials": "an error in a change of 29%, against a bar of 9% and 24% for predicting no change"}}, "atoms_in_the_cell": {"Sb": 52, "Te": 48}, "density_g_per_cm3": 6.014, "mean_coordination": 2.74, "mean_bond_length_angstrom": 2.901, "formation_energy_ev_per_atom": 0.031, "refractive_index": 5.48, "tauc_gap_ev": 0.277, "hse06_gap_between_levels_at_gamma_ev": 0.471, "failures": ["It gave no response to a field. As VASP had left it, its gap in r²SCAN is under 0.25 eV, which is too narrow for a finite field.", "It gave no elastic constants. They came out unstable, which this method's noise can cause."], "structure_from_the_learned_potential": {"cubic_cell_side_angstrom": 14.88, "positions_angstrom": {"Sb": [[1.972, 13.188, 1.739], [4.92, 4.05, 4.565], [13.813, 3.847, 0.902], [8.289, 12.404, 0.74], [2.155, 3.452, 1.613], [13.231, 5.803, 5.649], [5.512, 3.677, 13.95], [0.606, 4.182, 4.69], [8.254, 1.905, 4.752], [6.55, 14.641, 3.512], [13.745, 12.341, 5.645], [10.136, 4.222, 5.515], [7.83, 3.356, 2.299], [11.59, 14.757, 6.795], [12.775, 13.117, 2.859], [14.514, 11.871, 8.565], [1.218, 11.558, 14.227], [0.053, 0.201, 2.822], [10.917, 0.289, 3.876], [8.138, 0.916, 8.779], [7.553, 6.887, 10.899], [8.623, 2.87, 11.962], [2.907, 8.481, 6.842], [12.297, 6.604, 2.688], [12.606, 13.725, 9.762], [9.145, 4.728, 9.585], [2.642, 2.242, 7.918], [11.725, 0.432, 13.46], [14.7, 7.591, 14.463], [3.982, 6.107, 13.521], [11.424, 9.385, 2.893], [9.947, 8.501, 5.24], [13.79, 13.349, 12.37], [5.853, 8.177, 6.711], [12.2, 10.763, 13.087], [6.594, 14.181, 12.098], [7.361, 11.033, 9.051], [6.139, 2.459, 6.701], [11.585, 6.781, 11.541], [9.996, 1.667, 1.272], [3.571, 11.877, 10.106], [1.22, 0.289, 11.617], [13.269, 4.373, 8.258], [5.349, 9.633, 10.732], [11.05, 4.317, 14.85], [5.099, 10.413, 13.812], [1.866, 3.576, 10.405], [3.27, 12.351, 4.189], [12.423, 9.767, 8.798], [14.389, 9.771, 4.416], [4.261, 14.501, 0.631], [7.746, 9.849, 3.825]], "Te": [[0.253, 6.934, 2.422], [14.155, 1.165, 14.842], [11.03, 10.85, 6.424], [3.541, 1.808, 3.543], [10.764, 2.319, 8.025], [12.437, 2.866, 3.846], [14.221, 2.137, 10.538], [6.157, 7.784, 14.456], [3.736, 13.294, 12.953], [9.39, 14.817, 11.193], [13.753, 8.65, 11.505], [8.065, 5.276, 13.492], [5.279, 14.51, 6.016], [8.858, 12.925, 3.647], [7.68, 0.447, 0.201], [1.253, 13.981, 5.405], [5.585, 2.577, 11.325], [11.778, 7.163, 14.677], [14.565, 8.17, 6.765], [2.301, 9.663, 3.849], [13.848, 10.446, 0.726], [9.028, 13.672, 7.184], [9.57, 8.705, 11.922], [8.442, 8.408, 8.404], [2.96, 2.02, 14.199], [1.814, 14.459, 8.964], [5.877, 7.678, 3.955], [2.579, 9.154, 14.679], [10.805, 11.602, 10.378], [4.669, 5.329, 10.131], [0.387, 4.894, 13.53], [11.555, 3.396, 12.262], [11.341, 6.645, 8.619], [0.991, 10.974, 11.066], [9.176, 5.685, 3.152], [3.281, 7.871, 9.723], [2.769, 11.218, 7.413], [2.88, 5.098, 6.3], [7.694, 11.587, 12.645], [3.906, 5.661, 1.534], [0.079, 2.214, 6.703], [11.154, 12.939, 0.148], [6.238, 10.973, 6.422], [7.696, 5.06, 7.116], [9.034, 9.328, 1.25], [5.452, 11.653, 1.598], [5.832, 13.958, 9.356], [0.566, 5.856, 9.339]]}}, "structure_relaxed_by_dft": {"cubic_cell_side_angstrom": 15.095, "positions_angstrom": {"Sb": [[1.849, 13.478, 1.655], [5.019, 4.116, 4.567], [13.697, 3.691, 1.091], [8.487, 12.755, 0.58], [2.101, 3.601, 1.435], [13.499, 5.905, 5.873], [5.639, 3.752, 14.026], [0.674, 4.278, 4.87], [8.461, 1.944, 4.9], [6.772, 14.809, 3.561], [14.183, 12.454, 5.832], [10.293, 4.227, 5.632], [7.879, 3.352, 2.478], [11.758, 15.015, 7.073], [13.293, 13.533, 3.238], [14.634, 11.852, 8.887], [1.259, 11.656, 14.081], [0.408, 0.283, 3.319], [11.252, 0.27, 4.2], [8.284, 0.854, 9.034], [7.645, 7.386, 10.893], [8.861, 2.927, 11.832], [3.097, 8.592, 6.983], [12.439, 6.711, 2.718], [12.794, 13.819, 9.979], [9.095, 5.132, 9.643], [2.647, 2.214, 8.214], [11.874, 0.101, 13.937], [14.936, 7.589, 14.756], [4.082, 6.169, 13.616], [11.52, 9.516, 2.875], [10.002, 8.79, 5.217], [13.862, 13.445, 12.606], [5.969, 8.427, 6.484], [12.261, 10.758, 13.117], [6.577, 14.345, 12.245], [7.387, 11.323, 8.994], [6.253, 2.499, 6.683], [11.65, 6.668, 11.87], [10.036, 1.616, 1.424], [3.456, 12.065, 10.15], [0.977, 0.374, 12.008], [13.601, 4.421, 8.434], [5.376, 9.979, 10.768], [10.971, 4.066, 0.104], [5.138, 10.529, 13.894], [2.019, 3.825, 10.611], [3.456, 12.476, 3.792], [12.323, 9.958, 8.913], [14.677, 9.912, 4.455], [4.258, 14.675, 0.539], [7.835, 10.139, 3.706]], "Te": [[0.161, 7.033, 2.556], [14.18, 1.002, 0.296], [11.286, 11.025, 6.413], [3.649, 1.989, 3.4], [11.005, 2.373, 8.216], [12.54, 2.846, 4.012], [14.564, 2.521, 11.016], [6.274, 7.888, 14.312], [3.771, 13.593, 13.023], [9.488, 14.968, 11.403], [13.801, 8.495, 11.738], [8.178, 5.184, 13.495], [5.438, 14.835, 6.007], [9.039, 13.117, 3.638], [7.909, 0.488, 15.047], [1.548, 13.956, 5.589], [5.678, 2.668, 11.419], [12.072, 7.223, 14.982], [14.648, 8.345, 6.817], [2.398, 9.822, 3.97], [14.078, 10.575, 0.321], [9.114, 14.022, 7.198], [9.705, 8.594, 12.559], [8.819, 8.888, 8.705], [2.973, 2.067, 14.308], [1.578, 14.813, 9.317], [5.785, 8.129, 3.701], [2.632, 9.361, 14.882], [10.768, 11.889, 10.437], [4.949, 5.414, 10.281], [0.264, 4.788, 14.057], [11.682, 3.155, 12.67], [11.426, 6.604, 8.864], [1.078, 10.684, 11.234], [9.188, 5.68, 3.313], [3.551, 7.99, 9.826], [2.8, 11.334, 7.534], [2.981, 5.141, 6.352], [7.789, 11.804, 12.838], [3.889, 5.761, 1.395], [0.161, 2.27, 6.871], [11.325, 12.757, 0.327], [6.356, 11.227, 6.344], [7.885, 5.24, 7.133], [9.18, 9.434, 1.219], [5.439, 11.929, 1.46], [5.83, 14.243, 9.496], [0.766, 5.965, 9.284]]}}, "structure_as_vasp_had_left_it": {"cubic_cell_side_angstrom": 15.102, "positions_angstrom": {"Sb": [[1.852, 13.474, 1.657], [5.016, 4.115, 4.568], [13.724, 3.702, 1.087], [8.486, 12.74, 0.59], [2.113, 3.604, 1.424], [13.474, 5.909, 5.888], [5.644, 3.75, 14.033], [0.635, 4.272, 4.858], [8.464, 1.942, 4.895], [6.761, 14.822, 3.554], [14.181, 12.454, 5.825], [10.299, 4.229, 5.639], [7.889, 3.361, 2.468], [11.784, 15.034, 7.083], [13.292, 13.535, 3.224], [14.647, 11.866, 8.883], [1.251, 11.663, 14.104], [0.408, 0.282, 3.318], [11.25, 0.272, 4.198], [8.287, 0.86, 9.04], [7.637, 7.409, 10.914], [8.868, 2.932, 11.839], [3.102, 8.58, 6.979], [12.439, 6.706, 2.742], [12.802, 13.835, 9.986], [9.091, 5.145, 9.653], [2.652, 2.235, 8.191], [11.871, 0.121, 13.94], [14.94, 7.612, 14.77], [4.08, 6.167, 13.597], [11.525, 9.523, 2.884], [9.996, 8.79, 5.229], [13.873, 13.455, 12.622], [5.993, 8.428, 6.501], [12.261, 10.772, 13.118], [6.573, 14.365, 12.257], [7.404, 11.355, 8.996], [6.253, 2.495, 6.693], [11.654, 6.669, 11.897], [10.051, 1.606, 1.424], [3.448, 12.083, 10.145], [0.995, 0.372, 12.023], [13.597, 4.418, 8.453], [5.38, 9.992, 10.765], [10.987, 4.074, 0.102], [5.135, 10.531, 13.868], [2.029, 3.831, 10.609], [3.467, 12.472, 3.798], [12.345, 9.954, 8.919], [14.679, 9.904, 4.444], [4.278, 14.657, 0.542], [7.832, 10.155, 3.716]], "Te": [[0.165, 7.028, 2.57], [14.194, 1.004, 0.293], [11.297, 11.028, 6.417], [3.658, 1.978, 3.392], [11.002, 2.384, 8.231], [12.546, 2.854, 4.0], [14.582, 2.525, 11.024], [6.28, 7.889, 14.289], [3.763, 13.581, 13.024], [9.487, 14.977, 11.425], [13.817, 8.495, 11.752], [8.192, 5.194, 13.511], [5.437, 14.838, 6.015], [9.04, 13.123, 3.638], [7.896, 0.476, 15.079], [1.549, 13.953, 5.592], [5.699, 2.671, 11.417], [12.063, 7.203, 15.002], [14.668, 8.343, 6.819], [2.402, 9.81, 3.962], [14.07, 10.573, 0.341], [9.136, 14.025, 7.21], [9.716, 8.612, 12.582], [8.826, 8.903, 8.719], [2.992, 2.061, 14.303], [1.591, 14.824, 9.323], [5.783, 8.134, 3.711], [2.625, 9.344, 14.87], [10.779, 11.889, 10.445], [4.95, 5.446, 10.284], [0.294, 4.802, 14.064], [11.706, 3.162, 12.67], [11.431, 6.612, 8.876], [1.068, 10.698, 11.239], [9.202, 5.696, 3.32], [3.528, 8.004, 9.839], [2.786, 11.326, 7.527], [2.96, 5.126, 6.352], [7.783, 11.809, 12.838], [3.928, 5.75, 1.381], [0.145, 2.263, 6.872], [11.328, 12.763, 0.32], [6.351, 11.24, 6.347], [7.887, 5.247, 7.132], [9.177, 9.437, 1.223], [5.433, 11.922, 1.456], [5.833, 14.249, 9.498], [0.76, 5.975, 9.293]]}}, "run_times": ["melt and quench on a learned NEP in LAMMPS, and an anneal on PET-MAD-S 1.6, 6 runs (100 atoms): 1,256 to 1,446 s each on 4 vCPUs (AMD EPYC, Intel Xeon).", "r²SCAN+rVV10 relaxation in our DFT code, 6 runs (100 atoms): 59 to 474 s each on 8 vCPUs (AMD EPYC, Intel Xeon).", "r²SCAN optical spectrum and HSE06 levels in our DFT code, 6 runs (100 atoms): 127 to 314 s each on 16 vCPUs (AMD EPYC, Intel Xeon)."]}